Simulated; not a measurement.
{"formula": "Al2.5Co1.5C3", "space_group": "R-3m", "property": "random alloy", "of": {"alloy": "(Al1-xCox)4C3", "x": 0.375}, "method": {"name": "r²SCAN on a special quasirandom cell of 56 atoms, at 0 K and without the entropy of mixing", "program": "The DFT code, and icet 4.0 for the arrangement", "known_error": "We have no test on such alloys, and in our tests on eight alloys of two metals, the mixing energy missed the measured or fitted one by 17 meV per atom on average, and by 48 in Cu–Au."}, "notes": ["The distances are means over each shared site's 4 nearest atoms.", "Co is spread evenly over 2 kinds of site, though real atoms may prefer one.", "r²SCAN puts the magnetic metals Cr, Fe and Co too low in energy beside many of their compounds, so one that has been made can seem unstable, most of all where that element is among its competing phases. In our tests, the formation energies of CoSb, Co₂P, Zr₂Co, HfCo₂, FeGe, FeSi and Cr₃Si lay about 0.1 to 0.2 eV per atom above measured ones, but those of Pt's alloys with Cr or Fe (CrPt₃, FePt, FePt₃ and Fe₃Pt) lay about as far below."], "caution": "Some of these results are doubtful; see the notes after them.", "values": {"mixing_energy_meV_per_atom": 209.7, "interaction_parameter_eV_per_shared_site": 1.566, "formation_energy_eV_per_atom": 0.242, "density_g_per_cm3": 4.23, "volume_Å3_per_atom": 10.75, "volume_above_vegards_law_percent": 2.1, "mean_nearest_neighbour_distances_Å": {"Al–C": 2.04, "Co–C": 2.0}}, "structure": {"cell": {"a": 3.307, "c": 23.848}, "sites": [[{"Al": 0.625, "Co": 0.375}, "6c", 0, 0, 0.1294], [{"Al": 0.625, "Co": 0.375}, "6c", 0, 0, 0.2961], ["C", "3a", 0, 0, 0], ["C", "6c", 0, 0, 0.2161]], "relaxed_in": "r²SCAN", "starting_structure": "one between the relaxed Al4C3 and Co4C3, both begun in the structure of Al4C3, which is a measured one from the Crystallography Open Database"}, "ground_state": {"method": "r²SCAN", "program": "dft", "energy_above_hull_meV_per_atom": 528}, "notes_on_the_results": {"notes": ["Those differ slightly, which adds to the error of any difference between the runs, and can by itself fail a check.", "One of its two starts of the spins gave no result, and may have been far lower, so its energies are only upper limits.", "The cell has no gap in r²SCAN, so HSE06 wasn't run.", "Among measured and predicted phases the hull is of CoAl (Pm-3m), C and Al4C3 (R-3m), and lies 318 meV per atom below the end members in this structure, from which the mixing energy is taken.", "The mixing energy takes the end members on the cell's own k-points, and would be 209.7 meV per atom with them on their usual meshes. In our tests on small cells of metals, the k-points left errors of up to 4 meV per atom in the mixing energy.", "Neither end member was found to have moments, and the cell was calculated without spin. Another cell, which was started with parallel spins on Co, gave no result.", "The structure is the supercell's average, in Al4C3's symmetry, and the atoms lie up to 0.77 Å from its sites. A learned potential took the relaxation's first steps, and DFT finished it.", "The formation energy is relative to ferromagnetic fcc Co (lower in r²SCAN than its usual form), fcc Al and graphite."]}, "run_times": {"this_property": ["r²SCAN single point, 2 runs (7 atoms): 3 s (121 k-points, spin-polarised) and 3 s (578 k-points) on 4 vCPUs (AMD EPYC).", "r²SCAN relaxation (7 atoms, 121 k-points, 5 steps): 3 s on 4 vCPUs (AMD EPYC).", "r²SCAN single point with band energies, 2 runs (7 atoms, 121 k-points): 3 s (bands at 95 k-points) and 9 s (bands at 22 k-points) on 4 vCPUs.", "The learned potential PET-OMat, first guess at the structure, which DFT may not use (7 atoms): 11 s on 4 vCPUs (AMD EPYC).", "r²SCAN single point, 16 runs: from 5 s (7 atoms, 784 k-points, light settings) to 54 s (7 atoms, 1,440 k-points) on 4 vCPUs, summing to 4.7 min.", "r²SCAN single point, 4 runs: from 12 s (14 atoms, 392 k-points, spin-polarised, light settings) to 2.2 min (56 atoms, 180 k-points) on 16 vCPUs (Intel Xeon), summing to 3.1 min.", "r²SCAN relaxation, 4 runs (7 atoms): from 7 s (722 k-points, 8 steps) to 38 s (200 k-points, spin-polarised, 9 steps) on 4 vCPUs, summing to 86 s.", "r²SCAN relaxation (56 atoms, 80 k-points, 3 steps): 1.8 min on 16 vCPUs (Intel Xeon).", "r²SCAN single point (7 atoms, 98 k-points, spin-polarised): 42 s on 4 vCPUs (AMD EPYC).", "r²SCAN single point with band energies (7 atoms, 784 k-points, bands at 324 k-points): 16 s on 4 vCPUs (Intel Xeon).", "The learned potential PET-OMat, relaxations of the shaken end members, with the choice of their supercell (56 atoms): 14 s on 4 vCPUs (Intel Xeon).", "icet and the learned potential PET-OMat, search for a special quasirandom structure, and its relaxation to start DFT from (56 atoms): 44 s on 4 vCPUs (AMD EPYC).", "r²SCAN relaxation, unconverged, 3 runs (56 atoms, 80 k-points): from 3.0 min (6 steps) to 18 min (spin-polarised, 6 steps) on 16 vCPUs (Intel Xeon), summing to 24 min.", "r²SCAN relaxation, with its SCF unconverged, 3 runs (56 atoms, 80 k-points, spin-polarised): 30 to 38 min each on 16 vCPUs (Intel Xeon), summing to 1.7 h.", "r²SCAN relaxation, unconverged, 2 runs (56 atoms, 80 k-points, spin-polarised, 6 steps): 4.2 to 4.7 h each on 32 vCPUs (Intel Xeon).", "r²SCAN relaxation, unfinished (56 atoms, 80 k-points, spin-polarised): 5.0 h on 32 vCPUs (Intel Xeon).", "Together these used 481 vCPU-hours.", "Its runs, timed or not, include those on its pure end members."]}}